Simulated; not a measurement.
{"property": "core-level binding energies and their shifts (XPS)", "surface": "dried amorphous SiO₂, with strained, exposed Si and 1.4 free OH per nm²", "species": "TaCl5 (tantalum pentachloride), after a reaction on the surface. Its Ta is bonded to 1 O of the surface; 1 of its Cl is bonded to 1 Si of the surface. It has gone into one of the slab's bonds. Within the slab 1 Si–O bond opened.", "series": ["Core levels of the products of the adsorption of the compounds MCl5 on dried amorphous SiO₂, with strained, exposed Si and 1.4 free OH per nm², changing the central atom M", "Core levels of the products of the adsorption of TaCl5 on amorphous SiO₂, changing how the surface is ended"], "slab": "The slab was cut from a glass that the learned potential PET-MAD-S 1.6 quenched from the melt, and that r²SCAN+rVV10 relaxed to zero stress. Its lower part is held, and the cut bonds there are capped with H or OH. That potential chose which silanols to condense, and annealed the top, and r²SCAN+rVV10 then chose among several forms. Here its cell has 58 O, 29 Si, 8 H, Ta and 5 Cl in all, on 1.45 nm², which makes 0.69 of the added species per nm². This is one patch of 1.5 nm² of one glass, whose sites differ from each other and from other patches'. It has strained small rings, and hollows about 5 Å deep. Its two silanols are a vicinal pair, with no hydrogen bond. One top Si is strongly flattened, and may be unusually reactive. The clean face is metastable, as a rearranged form of a slab of 95 atoms lies about 2.4 eV lower in r²SCAN+rVV10.", "definition": "A binding energy is the energy that takes one electron out of that atom's core shell, with the other electrons relaxed and the nuclei held, as in the main line of an X-ray photoelectron spectrum (XPS). It counts from the clean face's vacuum level, with the substrate's own lines held where they are on the clean face, as spectra are aligned in practice. A measured spectrum counts from the sample's Fermi level, and so lies several eV lower, so it's the distances between the lines here, the substrate's included, that compare with one. A shift is this line less the other, so that a positive one is a higher binding energy. Its initial-state part is the change in the depth of the shell's Kohn–Sham level without a hole, and its final-state part is the rest, which is negative where the hole is better screened. Satellites, multiplets and vibrations are left out.", "method": "Plane-wave PAW DFT in VASP 6.6.1, in r²SCAN, HSE06 and PBEsol, all on that one structure, with a cutoff of 450 eV, real-space projectors, Gaussian smearing of 0.05 eV, the Γ point, and the Coulomb kernel cut off across the vacuum. The PAW files are O, Si_GW, H, Ta_pv and Cl_GW. Each energy is the difference of two self-consistent total energies, with and without the hole (ΔSCF). The hole is spherical and has no spin, and the rest of the core is frozen. The runs have no spin. The electron leaves the slab. Our own classical correction turns the thin slab, with a hole in every cell, into a thick solid with one hole. It treats the hole as a charge in a layered dielectric (after Komsa and Pasquarello, Phys. Rev. Lett. 110, 095505, 2013), whose permittivity is the slab's own answer to a field in r²SCAN. With a hole the bands' fillings are held, with few or no empty bands, so VASP's warnings of too few bands and of their order are expected. The energy is minimised until a step gains under 3 meV, or for at most 16 steps (twice, if those still gain over 30), in PBEsol from the ground state's orbitals, and then in each other functional from the last one's. That aims at the state which grows out of the ground state, though where the hole pulls an empty level down, electrons can drift into it. Charges are Bader's, from critic2, and count the hole's own. They're only a rough guide to a shift, since a hole makes its atom's basin swell, and the border between two atoms of one element moves easily. So a species' gain of Bader electrons overstates what the hole draws from the slab, most of all where its atom is bonded to the surface. A bond here is a distance within about 0.4 Å of the sum of two covalent radii.", "scale": "The calculation gives only differences, so each functional is made to match one measured line of each element, which no shift depends on: Ta 4f7/2 at 21.6 eV from the Fermi level in tantalum (as given by the X-Ray Data Booklet), with HSE06 made to match r²SCAN on TaCl5 gas instead; Cl 2p3/2 at 207.39 eV in HCl gas (as given by Beach, 1985); Si 2p3/2 at 107.1 eV in SiH4 gas (our estimate from the 107.3 eV that Ozaki et al., 2016 give for Si 2p, which we take for the doublet's centre); O 1s at 539.9 eV in H2O gas (as given by Ozaki et al., 2016). ", "known_errors": "Our lab check was on OH, water and small molecules on oxides, half of them on TiO₂. r²SCAN missed 14 measured shifts between two lines of one element in one sample by 0.30 eV on average, or 11% of their mean size (HSE06 by 0.31 eV and PBEsol by 0.29 eV), and by 1.1 at most, and had the right sign in 14 of the 14 of 0.2 eV or more. It missed 4 distances between lines of unlike elements by 0.34 eV on average, or 0.16% (HSE06 by 0.26 eV and PBEsol by 0.53 eV), and by 0.5 at most. That met our own marks. It had no case like this one, with such a species on this sort of substrate, so these values' errors may be larger. A transition metal's own line in a compound is less sure: r²SCAN missed 6 measured shifts of Ti, Cr, Fe and Co between gases by 0.45 eV on average, or 18% (HSE06 by 0.30 eV). The scale of Ta is set in a metallic crystal, and carries over to other materials less well. On such scales r²SCAN's binding energies of gases were off from measurements by -0.1 to +0.1 eV for Sn, -1.2 to -0.3 eV for Ti, -1.1 to -0.3 eV for Cr, +0.3 to +0.4 eV for Fe and +0.2 to +0.9 eV for Co (at most 0.3%), and no other element was tested. A distance between such a line and another element's has that error too, and shifts between like compounds should be surer. On the molecules by which we chose the PAW files, r²SCAN's shifts differed on average from those of all-electron PySCF, whose whole core relaxes, by 0.19 eV for Ta (6%; 3 molecules; 0.07 eV in the final-state part alone), 0.09 eV for Cl (3%; 7 molecules; 0.03 eV in the final-state part alone), 0.18 eV for Si (7%; 6 molecules; 0.11 eV in the final-state part alone) and 0.03 eV for O (2%; 8 molecules; 0.05 eV in the final-state part alone). In tests on a few insulators and semiconductors, a line moved by 0.03 eV on average and 0.16 at most with the holes twice as far apart, at the same coverage (21 holes, in PBEsol); by 0.03 eV on average and 0.10 at most with a thicker slab (9 holes, in PBEsol); by 0.01 eV on average and 0.08 at most with a finer k-mesh (15 holes, in PBEsol); by 0.03 eV on average and 0.13 at most with a cutoff of 600 eV and exact projectors (9 holes, in r²SCAN). Between our thin slabs of one compound, the distance of the substrate's own lines from each other varies by up to about 0.4 eV (0.7 in SrTiO₃). No shift of a surface species from a free molecule was checked against measurements, and such a one also has the error of the face's vacuum level. The lines are for this coverage, and include the field of the species in the other cells. In three PBEsol tests outside metals, a quarter of the coverage moved a line by 0.14 to 0.37 eV, or 14 to 27% of the species' change to the vacuum level. A line also depends on its structure: bonds 0.02 Å shorter moved one molecule's Hf 4f by 0.22 eV.", "substrate": {"about": "Its own lines are of a hole on one atom near the clean slab's middle, which is only 5 Å under its outermost atoms, moved by their initial-state shifts to the mean of that element's atoms there.", "binding_energy_eV": {"Si 2p3/2": {"r²SCAN": 108.81, "HSE06": 108.85, "PBEsol": 108.57}, "O 1s": {"r²SCAN": 538.17, "HSE06": 538.16, "PBEsol": 538.18}}, "standard_deviation_of_those_atoms'_levels_in_r²SCAN_eV": {"Si": 0.18, "O": 0.16}, "electronic_permittivity_in_the_slab's_middle_in_r²SCAN": 2.3, "change_of_the_vacuum_level_from_the_clean_face's_in_r²SCAN_eV": 0.48}, "lines": [{"line": "Ta 4f7/2", "atom": "Ta1", "which_is": "Ta in Cl5Ta, bonded to 5 Cl, and to O of the surface", "atoms_like_it_with_itself": 1, "bond_lengths_ang": {"Cl": [2.26, 2.32, 2.32, 2.35, 2.74], "surface O": [1.92]}, "height_over_the_clean_face's_outermost_heavy_atom_ang": 0.0, "binding_energy_eV": {"r²SCAN": 32.77, "HSE06": 32.82, "PBEsol": 32.11}, "shifts": [{"from": "free TaCl5's Ta bonded to 5 Cl", "eV": {"r²SCAN": -1.08, "HSE06": -1.02, "PBEsol": -1.14}, "initial-state_part_in_r²SCAN_eV": -0.3, "final-state_part_in_r²SCAN_eV": -0.78}], "in_r²SCAN": {"bader_charge_without_and_with_the_hole_e": [2.6, 2.34], "species'_gain_of_bader_electrons_with_the_hole": 0.28, "correction_for_the_hole's_images_already_included_eV": 2.3}}, {"line": "Cl 2p3/2", "atom": "Cl2", "which_is": "Cl in Cl5Ta, bonded to Ta, and to Si of the surface", "atoms_like_it_with_itself": 1, "bond_lengths_ang": {"Ta": [2.74], "surface Si": [2.08]}, "height_over_the_clean_face's_outermost_heavy_atom_ang": 0.7, "binding_energy_eV": {"r²SCAN": 206.13, "HSE06": 206.18, "PBEsol": 206.07}, "shifts": [{"from": "free TaCl5's Cl bonded to Ta (the mean of 5 such atoms, at 205.97 eV in r²SCAN, which lie from 205.54 to 206.26)", "eV": {"r²SCAN": 0.17, "HSE06": 0.17, "PBEsol": 0.11}, "initial-state_part_in_r²SCAN_eV": 0.51, "final-state_part_in_r²SCAN_eV": -0.34}], "in_r²SCAN": {"bader_charge_without_and_with_the_hole_e": [-0.72, 0.0], "species'_gain_of_bader_electrons_with_the_hole": 0.19, "correction_for_the_hole's_images_already_included_eV": 2.3}}, {"line": "Cl 2p3/2", "atom": "Cl3", "which_is": "Cl in Cl5Ta, bonded to Ta", "atoms_like_it_with_itself": 3, "bond_lengths_ang": {"Ta": [2.32]}, "height_over_the_clean_face's_outermost_heavy_atom_ang": 1.7, "binding_energy_eV": {"r²SCAN": 204.45, "HSE06": 204.49, "PBEsol": 204.44}, "shifts": [{"from": "free TaCl5's Cl bonded to Ta (the mean of 5 such atoms, at 205.97 eV in r²SCAN, which lie from 205.54 to 206.26)", "eV": {"r²SCAN": -1.52, "HSE06": -1.51, "PBEsol": -1.53}, "initial-state_part_in_r²SCAN_eV": -0.81, "final-state_part_in_r²SCAN_eV": -0.71}], "in_r²SCAN": {"bader_charge_without_and_with_the_hole_e": [-0.52, 0.1], "species'_gain_of_bader_electrons_with_the_hole": 0.13, "range_of_the_like_atoms'_initial-state_shifts_from_this_one_eV": [-0.07, 0.05], "correction_for_the_hole's_images_already_included_eV": 2.39}}, {"line": "Cl 2p3/2", "atom": "Cl4", "which_is": "Cl in Cl5Ta, bonded to Ta", "atoms_like_it_with_itself": 1, "bond_lengths_ang": {"Ta": [2.26]}, "height_over_the_clean_face's_outermost_heavy_atom_ang": -0.4, "binding_energy_eV": {"r²SCAN": 205.29, "HSE06": 205.33, "PBEsol": 205.23}, "shifts": [{"from": "free TaCl5's Cl bonded to Ta (the mean of 5 such atoms, at 205.97 eV in r²SCAN, which lie from 205.54 to 206.26)", "eV": {"r²SCAN": -0.68, "HSE06": -0.67, "PBEsol": -0.73}, "initial-state_part_in_r²SCAN_eV": 0.07, "final-state_part_in_r²SCAN_eV": -0.75}], "in_r²SCAN": {"bader_charge_without_and_with_the_hole_e": [-0.48, 0.12], "species'_gain_of_bader_electrons_with_the_hole": 0.13, "correction_for_the_hole's_images_already_included_eV": 2.29}}, {"line": "Si 2p3/2", "atom": "Si5", "which_is": "surface Si bonded to 3 O, and to Cl of the species", "atoms_like_it_with_itself": 1, "bond_lengths_ang": {"O": [1.61, 1.63, 1.63], "species Cl": [2.08]}, "height_over_the_clean_face's_outermost_heavy_atom_ang": -0.9, "binding_energy_eV": {"r²SCAN": 109.27, "HSE06": 109.35, "PBEsol": 109.0}, "shifts": [{"from": "the substrate's own line", "eV": {"r²SCAN": 0.46, "HSE06": 0.5, "PBEsol": 0.43}, "initial-state_part_in_r²SCAN_eV": 0.71, "final-state_part_in_r²SCAN_eV": -0.25}], "in_r²SCAN": {"bader_charge_without_and_with_the_hole_e": [3.15, 3.16], "correction_for_the_hole's_images_already_included_eV": 2.22}}, {"line": "O 1s", "atom": "O6", "which_is": "surface O bonded to Si, and to Ta of the species", "atoms_like_it_with_itself": 1, "bond_lengths_ang": {"Si": [1.62], "species Ta": [1.92]}, "height_over_the_clean_face's_outermost_heavy_atom_ang": -1.1, "binding_energy_eV": {"r²SCAN": 537.22, "HSE06": 537.21, "PBEsol": 537.23}, "shifts": [{"from": "the substrate's own line", "eV": {"r²SCAN": -0.95, "HSE06": -0.95, "PBEsol": -0.94}, "initial-state_part_in_r²SCAN_eV": 0.06, "final-state_part_in_r²SCAN_eV": -1.01}], "in_r²SCAN": {"bader_charge_without_and_with_the_hole_e": [-1.38, -0.83], "correction_for_the_hole's_images_already_included_eV": 2.24}}], "agreement_of_the_functionals": {"shifts_whose_sign_they_agree_on": 6, "shifts_whose_sign_they_disagree_on": 0, "their_mean_span": "0.06 eV, or 7% of the shifts' mean size"}, "clean_face's_top_atoms'_binding_energies_in_r²SCAN_eV": ["O bonded to H and Si, 0.3 Å deep: 538.64", "Si bonded to 4 O, 1.1 Å deep: 109.34", "O bonded to 2 Si, 1.6 Å deep: 537.91"], "structure": {"about": "In Å, with z along the outward normal. The atoms with lines are numbered, and the rest of the species and the slab's nearest atoms follow.", "cell_ang": [[12.048, 0.0, 0.0], [-0.184, 12.041, 0.0], [0.0, 0.0, 22.0]], "atoms": ["Ta1 0.00 0.00 0.00", "Cl2 2.47 1.00 0.64", "Cl3 0.47 -1.50 1.71", "Cl4 -2.10 -0.73 -0.41", "Si5 3.77 0.65 -0.95", "O6 1.10 -1.07 -1.16", "Cl -0.54 1.60 1.59", "Cl 0.06 1.69 -1.63", "O 4.64 2.01 -0.99", "Si 1.71 -2.47 -1.69", "O 2.94 0.55 -2.36", "O 4.56 -0.68 -0.46", "O 0.68 -3.58 -1.08", "O 1.50 -2.68 -3.31", "O 3.36 -2.55 -1.53", "Si 4.88 -1.84 -1.63", "O 5.68 -0.72 -2.55", "Si 4.16 3.57 -1.28", "H 2.04 3.77 -0.55", "Si 3.23 0.23 -3.94", "O -1.35 -2.78 -2.67", "O 2.94 4.03 -0.33", "O -2.69 2.30 -3.22", "O -2.34 -0.40 -3.66", "O 4.66 0.94 -4.28", "O 3.75 3.65 -2.84", "Si -0.64 -4.05 -1.92", "Si -2.36 -2.04 -3.71"]}, "run_times": ["the ground state of a slab in VASP, in PBEsol and then r²SCAN and then HSE06, with its answer to a field (101 atoms): 985 s on 16 vCPUs (AMD EPYC).", "a core hole of a slab in VASP, in PBEsol and then r²SCAN and then HSE06, 6 runs (101 atoms): 427 to 808 s each on 16 vCPUs (AMD EPYC)."]}